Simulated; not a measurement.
{"formula": "WCrAl", "space_group": "Pnma", "property": "magnetocrystalline anisotropy and orbital moments", "method": {"name": "r²SCAN with spin–orbit coupling, in the projected form, by second variation, summed by tetrahedra, without the spins' canting", "program": "dft", "known_error": "On 20 ferromagnetic metals in our tests, given their measured structures and orders, it had the measured easy direction for 16 and the anisotropy constant within a factor of two for 10, but another order can reverse its sign. r²SCAN has no unique form for spins that can tilt. On 60 random magnets with small cells, in the DFT code but with smearing, older PAW data and coarser k-meshes, the spin–orbit part in its multicollinear form, which we trust less, differed from the projected form's by a median of 21%, and had the other sign for 6."}, "notes": ["With so heavy an element, second variation can be a third off a self-consistent result.", "The anisotropy is for 0 K, and includes the dipolar energy. We haven't tested the orbital moments against measurements.", "The remaining notes are on the crystal's structure and ground state.", "r²SCAN puts the magnetic metals Cr, Fe and Co too low in energy beside many of their compounds, so one that has been made can seem unstable, most of all where that element is among its competing phases.", "r²SCAN can give a metal moments that are too large, or that the real one lacks, and can choose the wrong order."], "structure": {"cell": {"a": 5.992, "b": 3.132, "c": 9.087}, "sites": [["W", "4c", 0.1195, 0.25, 0.0891], ["Cr", "4c", 0.1244, 0.25, 0.7468], ["Al", "4c", 0.1288, 0.25, 0.4105]], "relaxed_in": "r²SCAN", "starting_structure": "a calculated one from the Alexandria database"}, "values": {"anisotropy_constant_MJ_per_m3": 1.11, "anisotropy_energy_meV_per_magnetic_atom": 0.3, "easy_axis": "b", "hard_axis": "c", "direction_is_clear_of_the_k_point_error": true, "orbital_moments_μB": {"spins along b": {"W": -0.012, "Cr": 0.008}, "spins along a": {"W": -0.009, "Cr": 0.011}}}, "ground_state": {"method": "r²SCAN", "program": "dft", "energy_above_hull_meV_per_atom": 123, "magnetic_order": "antiferromagnetic"}, "notes_on_the_results": {"notes": ["In the calculated order, spins are parallel out to 4.33 Å, and opposed in all of the Cr–Cr pairs at 4.98 Å and in all at 5.04 Å. The real crystal's pattern can be another.", "Spin–orbit coupling is added to the collinear state by second variation. In r²SCAN the spin moments within atomic spheres are W ±0.51, Cr ±1.71 μB. The magnetic atoms are taken to be those of Cr.", "The easiest direction is b. Spins along a cost 0.295 meV per magnetic atom more, and along c, the hardest, 0.526. The barrier between the first two is K = 1.11 MJ/m³, to within about 0.19 from the k-points and how they are summed.", "In meV per magnetic atom, the energy along a less that along b is made of +0.400 from spin–orbit coupling in second variation with smearing, −0.101 from removing the smearing and −0.003 from the dipolar fields between the atoms (without a sample's shape). Half the change in each element's spin–orbit energy is W +0.439, Cr +0.013, Al −0.003. That splits what two elements cause together equally between them, and would add up to the first part if second order were exact.", "Orbital moments are means over a site's atoms, projected on orthogonalised (Löwdin) atomic orbitals, in second variation, and positive where parallel to the atom's spin.", "The dipolar part is summed over the spin density of the run without spin–orbit coupling. It leaves out each atom's field on itself, taking an atom to be all the points that lie nearest to it. With touching spheres as the atoms, it would be −0.004 meV per magnetic atom, in place of −0.003.", "In its projected form, r²SCAN sees the spin density only along the direction that is being tested, so a tilt of the spins away from that direction has no exchange field. Symmetry lets the spins cant when they lie along some of these directions. The projected form leaves out the energy of that canting, which can exceed the whole anisotropy, and reverse its sign.", "The finest k-mesh has 6,480 points. The directions' energies are summed on it by tetrahedra, which have no smearing but converge more slowly with the k-mesh. The density, the spin and orbital moments and the elements' shares have a Gaussian smearing of 0.1 eV. The PAW data and the cutoff, of 528 eV, are the defaults of the DFT code."]}, "run_times": {"this_property": ["r²SCAN single point (12 atoms, 240 k-points, spin-polarised): 21 s on 8 vCPUs (Intel Xeon).", "NumPy and SciPy, dipolar sum over the spin density: 3 s on 8 vCPUs (Intel Xeon).", "r²SCAN single point with force-theorem magnetic anisotropy, continued from the converged state, 2 runs (12 atoms, 240 k-points, spin-polarised): 3.0 min (1,920-point k-mesh for the non-self-consistent bands) and 8.8 min (6,480-point k-mesh for the non-self-consistent bands) on 8 vCPUs (Intel Xeon).", "Together these used 98 vCPU-minutes."]}}